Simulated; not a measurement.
{"formula": "Ba3Au2Al7", "space_group": "R-3m", "property": "electric field gradients and quadrupole couplings", "method": {"name": "r²SCAN", "program": "dft", "known_error": "These runs use's own PAW data, which differ from the ground state's."}, "notes": ["The gradients are for atoms at rest. Vzz is the tensor's principal value of largest size. A coupling is the size of eQVzz/h, for the isotope's tabulated quadrupole moment Q (Stone, IAEA, INDC(NDS)-0833, 2021). A site's number counts its element's sites in the structure's order.", "Spin–orbit coupling is left out, which can move the gradients at and beside Au. In our tests it moved some heavy elements' by next to nothing, and Bi's in Bi₂Se₃ by over half."], "caution": "Some of these results are doubtful; see the notes after them.", "structure": {"cell": {"a": 5.971, "c": 27.484}, "sites": [["Ba", "3a", 0, 0, 0], ["Ba", "6c", 0, 0, 0.1444], ["Au", "6c", 0, 0, 0.3369], ["Al", "3b", 0, 0, 0.5], ["Al", "18h", 0.1627, 0.8373, 0.2571]], "relaxed_in": "r²SCAN", "starting_structure": "a calculated one from the Alexandria database"}, "values": {"sites": {"Ba1": {"Vzz_1e21_V_per_m2": 15.2, "asymmetry": 0.0, "isotope": "137Ba", "quadrupole_coupling_size_MHz": 86.6, "highest_NQR_line_MHz": 43.3}, "Ba2": {"Vzz_1e21_V_per_m2": -2.16, "asymmetry": 0.0, "isotope": "137Ba", "quadrupole_coupling_size_MHz": 12.3, "highest_NQR_line_MHz": 6.16}, "Au": {"Vzz_1e21_V_per_m2": -19.0, "asymmetry": 0.0, "Vzz_axis": "along c", "isotope": "197Au", "quadrupole_coupling_size_MHz": 251, "highest_NQR_line_MHz": 126}, "Al1": {"Vzz_1e21_V_per_m2": 0.95, "asymmetry": 0.0, "isotope": "27Al", "quadrupole_coupling_size_MHz": 3.38, "highest_NQR_line_MHz": 1.01}, "Al2": {"Vzz_1e21_V_per_m2": -0.96, "asymmetry": 0.94, "isotope": "27Al", "quadrupole_coupling_size_MHz": 3.41, "highest_NQR_line_MHz": 0.911}}}, "ground_state": {"method": "r²SCAN", "program": "dft", "energy_above_hull_meV_per_atom": 101, "magnetic_order": "none"}, "notes_on_the_results": {"notes": ["By Löwdin's projections in the DFT code, Au's d orbitals hold 9.59 electrons, and dxy + dx²−y² − (dxz + dyz)/2 − dz² is +0.08, with z along the axis of Vzz. These counts move charge from anions to cations, so they compare only between sites with like neighbours, and to about 0.03 electron. A positive imbalance makes Vzz more positive, but uneven p orbitals, which aren't counted, often outweigh it.", "The gradient at Au is less sure than the known error says. Those of linear gold(I) were 11 to 38% too small, and those of square-planar gold(III) up to 1.9 mm/s off, most of all where the measured one is near zero.", "At Ba1, Ba2, Al1 and Al2, a coarser mesh of k-points may change the gradient by up to a quarter, or by 0.04 × 10²¹ V/m² where it is small.", "Where the asymmetry is near 1, Vzz's sign and axis say little."]}, "run_times": {"this_property": ["r²SCAN single point with electric field gradients (12 atoms, 864 k-points): 34 s on 4 vCPUs (Intel Xeon).", "r²SCAN single point with electric field gradients on a coarser k-mesh as a check (12 atoms, 338 k-points): 16 s on 4 vCPUs (Intel Xeon).", "r²SCAN single point (12 atoms, 338 k-points): 21 s on 4 vCPUs (AMD EPYC).", "Together these used 4.7 vCPU-minutes."]}}